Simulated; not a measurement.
{"formula": "C20H22N2NiO10S2", "space_group": "P-1", "property": "orbital make-up of the electronic states", "method": {"name": "r²SCAN+rVV10, with Löwdin's projections of the states", "program": "our DFT code", "known_error": "In our tests on 61 crystals, our DFT code and VASP agreed within 0.05 eV on a centre and 1 point on a share nine times in ten, but another choice of orbitals often changes a share by 10 to 60% of itself, and typically moves a centre by 0.1 eV, or by 0.3 for an early metal's d and 0.7 for a metal's p."}, "notes": ["Our DFT code projects the states on free atoms' orbitals, made orthogonal by Löwdin's method, and our own script averages over energy, so counts and shares are approximate.", "A shell's centre is the mean energy of the middle 80% of its filled states, over all its element's atoms, and its marks are the means around their 10% and 90% points. Its count includes its share of the bonds, so a formally empty shell has one too.", "Energies are from the valence-band top, and states are counted down to −12 eV. A shell may have gaps between its marks, so its centre is a mean and needn't be a level. Weight in a distant band can pull a mark far out, and the centre too.", "The shares of the highest filled and the lowest empty state are means over any states that are degenerate with them. Those within 0.3 eV can differ, since a flatter band nearby can outweigh that state.", "The rest of the states lies in shells that aren't named, such as most elements' outer s, or in no orbital, as between the atoms. Most metals' empty p shells aren't projected on, so their neighbours' counts and shares take in part of that weight.", "The remaining notes are on the crystal's structure and ground state.", "Without a U, the gap in r²SCAN+rVV10 of a compound with moments on an open d shell can be several times too narrow.", "r²SCAN+rVV10 can choose the wrong magnetic order, or give one to a crystal that really has none."], "caution": "Some of these results are doubtful; see the notes after them.", "values": {"filled_shells": {"N 2p": {"electrons_per_atom": 3.6, "centre_eV": -5.14, "lower_mark_eV": -10.3, "upper_mark_eV": -1.8}, "H 1s": {"electrons_per_atom": 0.6, "centre_eV": -6.71, "lower_mark_eV": -10.0, "upper_mark_eV": -3.7}, "Ni 3d": {"electrons_per_atom": 8.3, "centre_eV": -1.47, "lower_mark_eV": -4.6, "upper_mark_eV": -0.4}, "C 2p": {"electrons_per_atom": 2.8, "centre_eV": -5.14, "lower_mark_eV": -9.6, "upper_mark_eV": -1.5}, "O 2p": {"electrons_per_atom": 4.9, "centre_eV": -4.31, "lower_mark_eV": -8.2, "upper_mark_eV": -1.8}, "S 3p": {"electrons_per_atom": 1.4, "centre_eV": -7.08, "lower_mark_eV": -9.2, "upper_mark_eV": -4.7}}, "shares_within_0.3_eV_of_the_valence_band_top_percent": {"Ni 3d": 43, "N 2p": 24, "O 2p": 16, "C 2p": 5, "H 1s": 3, "the rest": 10}, "shares_within_0.3_eV_of_the_conduction_band_bottom_percent": {"C 2p": 69, "N 2p": 26, "Ni 3d": 1, "O 2p": 1, "the rest": 3}, "shares_of_the_highest_filled_state_percent": {"Ni 3d": 43, "N 2p": 24, "O 2p": 16, "C 2p": 5, "H 1s": 2, "the rest": 9}, "shares_of_the_lowest_empty_state_percent": {"C 2p": 71, "N 2p": 25, "O 2p": 1, "the rest": 3}, "other_spins_edge_below_the_valence_band_top_eV": 0.41, "other_spins_edge_above_the_conduction_band_bottom_eV": 0.03, "top_and_bottom_have_opposite_spins": false}, "structure": {"cell": {"a": 8.264, "b": 8.543, "c": 9.072, "alpha": 101.6, "beta": 90.37, "gamma": 117.93}, "sites": [["N", "2i", 0.0077, 0.8222, 0.8174], ["H", "2i", 0.068, 0.066, 0.3331], ["H", "2i", 0.0712, 0.2798, 0.5608], ["H", "2i", 0.0841, 0.4653, 0.7377], ["H", "2i", 0.0847, 0.6914, 0.9493], ["H", "2i", 0.202, 0.333, 0.9449], ["H", "2i", 0.2502, 0.1877, 0.8564], ["H", "2i", 0.2516, 0.952, 0.1369], ["H", "2i", 0.3369, 0.0735, 0.0198], ["H", "2i", 0.3954, 0.8563, 0.4716], ["H", "2i", 0.4593, 0.4275, 0.1852], ["H", "2i", 0.468, 0.7738, 0.7], ["Ni", "1a", 0, 0, 0], ["C", "2i", 0.0038, 0.5685, 0.5659], ["C", "2i", 0.0337, 0.1717, 0.3236], ["C", "2i", 0.0359, 0.2933, 0.4506], ["C", "2i", 0.0504, 0.566, 0.7134], ["C", "2i", 0.0506, 0.6933, 0.8343], ["C", "2i", 0.4268, 0.6473, 0.3165], ["C", "2i", 0.429, 0.7466, 0.4617], ["C", "2i", 0.4614, 0.5027, 0.2974], ["C", "2i", 0.4666, 0.699, 0.588], ["C", "2i", 0.4986, 0.4501, 0.4262], ["O", "2i", 0.1459, 0.2072, 0.8851], ["O", "2i", 0.2521, 0.0515, 0.0974], ["O", "2i", 0.2454, 0.7752, 0.1947], ["O", "2i", 0.3307, 0.5711, 0.0247], ["O", "2i", 0.4347, 0.1219, 0.8509], ["S", "2i", 0.3864, 0.7206, 0.1581]], "relaxed_in": "r²SCAN+rVV10", "starting_structure": "a measured one from the Crystallography Open Database"}, "ground_state": {"method": "r²SCAN+rVV10", "program": "our DFT code", "energy_above_hull_meV_per_atom": 185, "magnetic_order": "ferromagnetic", "kind_of_order_is_decided_in_this_method": false}, "notes_on_the_results": {"notes": ["What a shell has below the lowest energy that is counted, as in the 2s bands of N, O and F, is left out, so its count can be short. That limit may run through a band here, so the marks and centres of N 2p and H 1s may depend on it.", "The remaining notes are on the crystal's structure and ground state.", "Its volume ends 5% smaller than in the measured structure from which it began. The calculation leaves out thermal and zero-point expansion.", "The magnetic order is undecided, since the lowest states are too close to rank with confidence. The spins lie 8.3 Å or more apart and hardly couple, so they would be paramagnetic at all but the lowest temperatures."]}, "run_times": {"this_property": ["Our DFT code, r²SCAN+rVV10 single point with density of states (57 atoms, 48 k-points, 448-point k-mesh for the density of states, spin-polarised): 5.3 min on 16 vCPUs (AMD EPYC)."]}}